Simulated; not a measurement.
{"formula": "C7H13NO2", "space_group": "P-1", "property": "spin–orbit splittings at the band edges", "method": {"name": "r²SCAN with spin–orbit coupling", "program": "dft", "known_error": "In our tests on 11 semiconductors with no atom heavier than tellurium, r²SCAN's split-off energies were typically 5% under the measured ones (in Carrier and Wei, arXiv:cond-mat/0403409), while its gaps are usually too narrow, and its spin splittings have had only one test against measurement (Sakano et al., arXiv:1205.3005)."}, "notes": ["The bands, and so the gap, were made self-consistent with spin–orbit coupling, with no atom moved.", "The crystal has an inversion, which with time reversal keeps every level twofold, so no band's spins are split.", "Coordinates of k are in the reciprocal axes of the conventional cell.", "The remaining notes are on the crystal's structure and ground state.", "In a crystal of molecules, the gap in r²SCAN+rVV10 was typically 35 to 45% narrower than by G₀W₀ in our tests."], "values": {"r²SCAN_gap_without_the_coupling_eV": 5.41, "r²SCAN_gap_with_the_coupling_eV": 5.41, "valence_top_at": "zone-boundary point k = (0.5, 0, −0.5)", "conduction_bottom_at": "zone-boundary point k = (0.5, 0, 0)", "valence_spin_splitting_meV": 0, "valence_spin_splitting_coefficient_α_eV_Å": 0, "conduction_spin_splitting_meV": 0, "conduction_spin_splitting_coefficient_α_eV_Å": 0}, "structure": {"cell": {"a": 4.99, "b": 6.339, "c": 12.14, "alpha": 95.96, "beta": 102.92, "gamma": 111.12}, "sites": [["C", "2i", -0.0035, 0.3398, 0.2835], ["C", "2i", 0.0836, 0.7763, 0.8437], ["C", "2i", 0.1654, 0.6004, 0.2951], ["C", "2i", 0.1744, 0.244, 0.3693], ["C", "2i", 0.1829, 0.2838, 0.106], ["C", "2i", 0.3555, 0.5445, 0.1256], ["C", "2i", 0.4427, 0.6563, 0.2525], ["H", "2i", 0.0142, 0.6655, 0.2434], ["H", "2i", 0.0918, 0.6898, 0.4572], ["H", "2i", 0.1923, 0.9635, 0.8531], ["H", "2i", 0.1036, 0.2079, 0.0136], ["H", "2i", 0.211, 0.6884, 0.6923], ["H", "2i", 0.2502, 0.722, 0.8937], ["H", "2i", 0.2173, 0.6214, 0.0751], ["H", "2i", 0.3067, 0.9062, 0.4058], ["H", "2i", 0.3307, 0.205, 0.1467], ["H", "2i", 0.4477, 0.7195, 0.4633], ["H", "2i", 0.4061, 0.4081, 0.6953], ["H", "2i", 0.4445, 0.416, 0.9047], ["H", "2i", 0.4411, 0.1561, 0.7335], ["O", "2i", 0.1907, 0.2986, 0.4747], ["O", "2i", 0.2982, 0.1211, 0.3332], ["N", "2i", 0.2578, 0.7348, 0.4151]], "relaxed_in": "r²SCAN+rVV10", "starting_structure": "a measured one from the Crystallography Open Database"}, "ground_state": {"method": "r²SCAN+rVV10", "program": "dft", "energy_above_hull_meV_per_atom": 72, "magnetic_order": "none"}, "notes_on_the_results": {"notes": ["Without the coupling, neither edge is a threefold level that lies clear of the other bands, so no split-off energy is given.", "The remaining notes are on the crystal's structure and ground state.", "Its volume ends 8% smaller than in the measured structure from which it began. The calculation leaves out thermal and zero-point expansion."]}, "run_times": {"this_property": ["r²SCAN single point, 2 runs (46 atoms): 7 s (32 k-points) and 13 s (140 k-points) on 16 vCPUs (AMD EPYC).", "r²SCAN single point with band energies, 3 runs (46 atoms, 32 k-points): from 6 s (bands at 15 k-points) to 14 s (bands at 112 k-points) on 16 vCPUs (AMD EPYC), summing to 31 s.", "r²SCAN+SOC single point with band energies (46 atoms, 32 k-points, with a search for the band edges over many further k-points): 16 s on 16 vCPUs (AMD EPYC).", "Together these used 18 vCPU-minutes."]}}